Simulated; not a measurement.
{"formula": "La3IrAu", "space_group": "Cmcm", "property": "Bader charges", "method": {"name": "r²SCAN, with Bader's analysis of the density", "program": "our DFT code", "known_error": "In our tests on over 100 crystals, our DFT code's and VASP's mean charges of an element differed by 0.01 e in the median, and by about 0.3 e at most, in perchlorates, where our DFT code's match a calculation with all the electrons."}, "notes": ["A Bader charge is not an oxidation state: in a salt it's usually smaller, and in an alloy it also counts how the atoms share the space.", "Our own script averages the atoms' charges, and gives any maximum of the density on a bond between two like atoms of a non-metal or metalloid to those atoms.", "Electrons between the atoms, as in an electride, count as an atom's unless the density has a maximum there.", "The values leave out spin–orbit coupling."], "values": {"mean_charges_e": {"La": 1.27, "Ir": -2.07, "Au": -1.75}, "mean_basin_volumes_Å3": {"La": 26.6, "Ir": 34.2, "Au": 38.0}}, "structure": {"cell": {"a": 4.207, "b": 13.44, "c": 10.76}, "sites": [["La", "4c", 0, 0.0822, 0.25], ["La", "8f", 0, 0.3638, 0.0599], ["Ir", "4a", 0, 0, 0], ["Au", "4c", 0, 0.7497, 0.25]], "relaxed_in": "r²SCAN", "starting_structure": "a calculated one from the Alexandria database"}, "ground_state": {"method": "r²SCAN", "program": "our DFT code", "energy_above_hull_meV_per_atom": 12, "magnetic_order": "none"}, "run_times": {"this_property": ["Our DFT code, r²SCAN single point with Bader charges (10 atoms, 288 k-points): 48 s on 4 vCPUs (AMD EPYC)."]}}